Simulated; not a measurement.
{"material": "Sb(0001) on NaTaO₃(120) (orthorhombic perovskite structure)", "family": "metal films on oxides and halides", "design": {"metal": "Sb(0001)", "substrate": "NaTaO3(120)"}, "interface": "Sb(0001) on NaTaO₃(120) (orthorhombic perovskite structure)", "metal_structure": "α-arsenic", "model": "A clean film on a clean face, at 0 K. It is strained to a common cell with at least six of its atoms to a layer, and never to a smaller one or a multiple of that, even where the two lattices match, so it usually meets the face at many different sites. The work of adhesion is the work to part them, or twice the metal's surface energy if that is less. The contact angle follows from it by the Young–Dupré equation.", "method": "r²SCAN+rVV10 with PAW at 450 eV, in the DFT code. The learned potential PET-MAD searched for the face's reconstruction and the film's placing, and DFT relaxed the lowest that it found, with the ceramic's lower half held and the film's outer layers rigid. There is no dipole correction. Each material's crystal and surface energy, and an insulator's band edges, were calculated once beforehand, and aren't among this design's timed runs.", "check_against_measurements": {"summary": "The work of adhesion was compared with published wetting, mostly read at second hand (Harding 1970, Ogino 1973, Li 1992, Gladkikh 2015, and others). Nearly all is of liquid drops, whose works were divided by 0.78, the median ratio of the liquids' measured tensions to the calculated surface energies. On 46 pairs, changes were 0.73 J/m² off, against 0.84 for predicting none, but changes of substrate alone were no better than predicting none, and Fe, Co and Ni on silica came out about 1 J/m² too low. So the least change is supported only for a change of metal. A single contact angle, fitted to all pairs, does better, at 0.60. Pairs that reacted in the laboratory were left out, though some are allowed here, such as Ti on MgO. The angle was not scored, and the height and the barrier are unchecked. Three pairs that were found later, on Y₂O₃ and BaTiO₃, were missed by 0.4 to 0.6 J/m², and leave those figures nearly as they are. Only 16 of the listed crystals were compared, so the rest are unchecked, as are films of Sb, Bi and compounds.", "properties": {"work of adhesion": {"bar": "missed, with an error in a change of 0.73 J/m² where at most 0.45 was allowed, and 73% of signs right where 80% were needed", "least_change_taken_as_resolved": "0.8 J/m²"}}, "failed": {"a work of adhesion's change between two substrates": "an error in a change of 0.68 J/m², against a bar of 0.45 and 0.60 for predicting no change"}}, "known_limit": "The work to part is the strained film's, while the metal's surface energy is the unstrained one. The contact angle, the cap on the work of adhesion and any interface energy therefore mix the two, and may be biased where the strain changes the film's area by over 5%, as it does in this cell. The size of that bias wasn't calculated.", "warnings": ["To fit the cell, the film is strained by over 7% in one direction, far more than a thick film would hold. The work to part is that strained film's, while the metal's surface energy, which sets the contact angle and caps the work of adhesion, is the unstrained one.", "A barrier below about 1 eV may be no barrier at all, since r²SCAN's Fermi level stops near its own conduction edge, which lies up to 0.8 eV below HSE06's.", "There is no Hubbard U, and no spin unless the metal is a magnet, so electrons that pass to the oxide's cations are poorly described."], "work_of_adhesion_J_per_m2": 0.24, "work_to_part_J_per_m2": 0.24, "work_to_part_before_sides_relax_J_per_m2": 0.25, "work_to_part_by_PET_MAD_J_per_m2": 0.11, "given_back_as_sides_relax_J_per_m2": {"film": 0.01, "ceramic": 0.01}, "contact_angle_degrees": 102, "metal_surface_energy_J_per_m2": 0.3, "ceramic_surface_energy_mean_of_both_faces_J_per_m2": 1.39, "first_layer_above_highest_ceramic_atom_angstrom": 2.51, "first_layer_to_nearest_ceramic_atom": {"Sb–O": {"least_angstrom": 3.05, "mean_angstrom": 3.49, "film_atoms": 10, "film_atoms_near_the_least": 4, "near_means_within_angstrom": 0.35}, "Sb–Na": {"least_angstrom": 3.32, "mean_angstrom": 3.96, "film_atoms": 10, "film_atoms_near_the_least": 4, "near_means_within_angstrom": 0.35}, "Sb–Ta": {"least_angstrom": 4.18, "mean_angstrom": 4.7, "film_atoms": 10, "film_atoms_near_the_least": 5, "near_means_within_angstrom": 0.35}}, "in_the_top_angstrom_of_a_cell_of_the_bare_face": "2 O and 2 Na", "area_angstrom2": 146.3, "film_principal_strains": [-0.0225, -0.0774], "angle_as_laid_between_film_shortest_in_plane_bond_and_face_shortest_repeat_degrees": 19.5, "k_mesh": [3, 2, 1], "electron_barrier_with_HSE06_edges_eV": 0.22, "ceramic_HSE06_gap_on_its_mesh_eV": 4.28, "barrier_range_over_the_middle_atoms_eV": 0.59, "barrier_definition": "The bulk's HSE06 conduction edge, lined up on the electrostatic potential at the slab's middle atoms, less the slab's r²SCAN+rVV10 Fermi level. The range is the span of those atoms' line-ups. That span is between single sites of a thin, relaxed slab, and isn't the mean's error. In 173 test designs the innermost atoms alone moved the mean by at most about 0.25 eV.", "bulk_HSE06_and_r2SCAN_edges_seconds_on_16_CPUs": 293, "crystals": ["NaTaO₃ is indexed in Pnma, with a = 5.504 Å, b = 7.742 Å, c = 5.435 Å, as DFT relaxed it. It started from the Crystallography Open Database's entry 2310716, which PET-MAD relaxed first.", "Sb is indexed in R-3m, with a = 4.328 Å, c = 11.344 Å, as DFT relaxed it. It started from the Crystallography Open Database's entry 9009655, which PET-MAD relaxed first."], "structure_relaxed_by_PET_MAD": {"cell_angstrom": [[0.0, -10.87, 0.0], [13.458, -5.435, 0.0], [0.0, 0.0, 33.635]], "elements": ["O", "O", "O", "O", "Na", "Na", "O", "O", "Ta", "Ta", "Ta", "Ta", "O", "O", "Na", "Na", "O", "O", "O", "O", "O", "O", "O", "O", "Na", "Na", "O", "O", "Ta", "Ta", "Ta", "Ta", "O", "O", "Na", "Na", "O", "O", "O", "O", "O", "O", "O", "O", "Na", "Na", "O", "O", "Ta", "Ta", "Ta", "Ta", "O", "O", "Na", "Na", "O", "O", "O", "O", "O", "O", "O", "O", "Na", "Na", "O", "O", "Ta", "Ta", "Ta", "Ta", "O", "O", "Na", "Na", "O", "O", "O", "O", "O", "O", "O", "O", "Na", "Na", "O", "O", "Ta", "Ta", "Ta", "Ta", "O", "O", "Na", "Na", "O", "O", "O", "O", "O", "O", "O", "O", "Na", "Na", "O", "O", "Ta", "Ta", "Ta", "Ta", "O", "O", "Na", "Na", "O", "O", "O", "O", "Sb", "Sb", "Sb", "Sb", "Sb", "Sb", "Sb", "Sb", "Sb", "Sb", "Sb", "Sb", "Sb", "Sb", "Sb", "Sb", "Sb", "Sb", "Sb", "Sb", "Sb", "Sb", "Sb", "Sb", "Sb", "Sb", "Sb", "Sb", "Sb", "Sb", "Sb", "Sb", "Sb", "Sb", "Sb", "Sb", "Sb", "Sb", "Sb", "Sb", "Sb", "Sb", "Sb", "Sb", "Sb", "Sb", "Sb", "Sb", "Sb", "Sb", "Sb", "Sb", "Sb", "Sb", "Sb", "Sb", "Sb", "Sb", "Sb", "Sb"], "positions_angstrom": [[12.716, -8.092, 5.554], [12.716, -13.527, 5.554], [5.953, -8.476, 5.5], [5.953, -3.041, 5.5], [10.524, -8.106, 6.199], [10.524, -13.541, 6.199], [3.588, -6.007, 6.743], [3.588, -11.441, 6.743], [6.858, -8.115, 6.979], [6.858, -13.55, 6.979], [0.262, -8.108, 7.012], [0.262, -2.673, 7.012], [10.336, -10.326, 6.775], [10.336, -4.891, 6.775], [3.781, -8.226, 6.118], [3.781, -2.792, 6.118], [8.191, -6.785, 6.868], [8.191, -12.22, 6.868], [1.773, -9.252, 7.057], [1.773, -3.817, 7.057], [0.773, -6.357, 7.476], [0.773, -0.923, 7.476], [7.652, -9.653, 7.7], [7.652, -4.218, 7.7], [12.231, -5.42, 8.257], [12.231, -10.854, 8.257], [5.58, -7.69, 8.258], [5.58, -2.256, 8.258], [9.204, -10.899, 8.034], [9.204, -5.464, 8.034], [2.504, -10.9, 8.044], [2.504, -5.466, 8.044], [12.582, -8.591, 8.396], [12.582, -14.026, 8.396], [5.71, -10.842, 8.475], [5.71, -5.407, 8.475], [10.265, -6.972, 8.657], [10.265, -12.407, 8.657], [3.756, -9.712, 8.953], [3.756, -4.277, 8.953], [3.012, -6.991, 9.247], [3.012, -1.557, 9.247], [10.068, -9.651, 9.373], [10.068, -4.216, 9.373], [1.124, -8.166, 10.043], [1.124, -2.732, 10.043], [7.855, -5.895, 9.793], [7.855, -11.33, 9.793], [11.182, -8.152, 9.986], [11.182, -13.587, 9.986], [4.419, -8.152, 9.982], [4.419, -2.717, 9.982], [1.217, -10.447, 9.888], [1.217, -5.012, 9.888], [8.068, -8.221, 10.107], [8.068, -13.656, 10.107], [12.371, -6.576, 10.298], [12.371, -12.01, 10.298], [5.993, -9.293, 10.545], [5.993, -3.858, 10.545], [5.317, -6.586, 10.814], [5.312, -12.017, 10.821], [12.35, -9.326, 11.026], [12.35, -14.756, 11.03], [3.241, -5.498, 11.217], [3.233, -10.931, 11.219], [10.093, -7.733, 11.447], [10.091, -13.167, 11.445], [0.115, -10.863, 11.328], [0.114, -5.431, 11.329], [6.878, -10.872, 11.331], [6.878, -5.438, 11.33], [3.46, -8.598, 11.546], [3.443, -3.176, 11.528], [10.168, -10.877, 11.28], [10.174, -5.444, 11.283], [1.255, -6.917, 11.973], [1.23, -1.497, 11.959], [8.276, -9.696, 12.099], [8.28, -4.267, 12.091], [7.552, -6.964, 12.414], [7.55, -12.408, 12.395], [1.037, -9.68, 12.662], [1.006, -4.245, 12.682], [5.583, -8.118, 12.843], [5.585, -2.686, 12.833], [12.193, -5.872, 12.96], [12.185, -11.316, 12.961], [2.095, -8.177, 13.295], [2.076, -2.74, 13.283], [8.794, -8.183, 13.289], [8.792, -13.622, 13.277], [5.718, -10.4, 13.108], [5.694, -4.966, 13.076], [12.497, -8.14, 13.04], [12.51, -13.579, 13.051], [3.664, -6.956, 13.713], [3.644, -1.499, 13.604], [10.532, -9.075, 13.87], [10.529, -14.513, 13.874], [9.568, -6.532, 14.289], [9.535, -11.968, 14.271], [3.102, -9.533, 14.481], [3.11, -4.069, 14.458], [7.553, -5.506, 15.1], [7.52, -10.966, 15.083], [0.971, -7.631, 14.574], [0.987, -2.162, 14.578], [4.428, -10.855, 14.353], [4.444, -5.386, 14.371], [11.032, -10.826, 14.325], [11.06, -5.382, 14.335], [7.738, -8.708, 14.621], [7.725, -3.27, 14.602], [0.823, -10.782, 15.083], [0.774, -5.393, 15.042], [5.399, -5.655, 15.862], [5.33, -11.283, 15.845], [12.025, -10.82, 15.806], [12.076, -5.334, 15.809], [8.02, -17.367, 18.381], [6.702, -13.594, 18.216], [5.345, -9.667, 18.306], [3.915, -16.906, 18.41], [12.13, -17.99, 18.306], [10.72, -14.133, 18.251], [9.389, -21.187, 18.244], [16.066, -18.439, 18.304], [14.768, -14.599, 18.404], [13.557, -21.752, 18.468], [8.525, -14.997, 19.921], [7.171, -11.244, 19.834], [5.841, -18.277, 20.019], [4.49, -14.475, 19.858], [12.526, -15.614, 19.887], [11.199, -11.795, 19.863], [9.885, -18.884, 19.899], [16.627, -16.126, 19.927], [15.275, -23.237, 20.176], [13.947, -19.37, 20.035], [7.766, -19.842, 22.843], [6.421, -16.038, 22.843], [5.075, -12.233, 22.843], [3.729, -8.429, 22.843], [11.804, -20.386, 22.843], [10.458, -16.581, 22.843], [9.112, -12.777, 22.843], [15.841, -20.929, 22.843], [14.495, -17.125, 22.843], [13.15, -13.32, 22.843], [8.215, -17.487, 24.354], [6.869, -13.683, 24.354], [5.524, -9.878, 24.354], [4.178, -16.944, 24.354], [12.252, -18.031, 24.354], [10.907, -14.226, 24.354], [9.561, -21.291, 24.354], [16.29, -18.574, 24.354], [14.944, -14.77, 24.354], [13.598, -21.835, 24.354], [8.664, -15.132, 26.625], [7.318, -11.328, 26.625], [5.972, -18.393, 26.625], [4.626, -14.588, 26.625], [12.701, -15.676, 26.625], [11.355, -11.871, 26.625], [10.01, -18.936, 26.625], [16.738, -16.219, 26.625], [15.393, -23.284, 26.625], [14.047, -19.48, 26.625], [7.766, -19.842, 28.135], [6.421, -16.038, 28.135], [5.075, -12.233, 28.135], [3.729, -8.429, 28.135], [11.804, -20.386, 28.135], [10.458, -16.581, 28.135], [9.112, -12.777, 28.135], [15.841, -20.929, 28.135], [14.495, -17.125, 28.135], [13.15, -13.32, 28.135]]}, "structure_relaxed_by_DFT": {"cell_angstrom": [[0.0, -10.87, 0.0], [13.458, -5.435, 0.0], [0.0, 0.0, 33.635]], "elements": ["O", "O", "O", "O", "Na", "Na", "O", "O", "Ta", "Ta", "Ta", "Ta", "O", "O", "Na", "Na", "O", "O", "O", "O", "O", "O", "O", "O", "Na", "Na", "O", "O", "Ta", "Ta", "Ta", "Ta", "O", "O", "Na", "Na", "O", "O", "O", "O", "O", "O", "O", "O", "Na", "Na", "O", "O", "Ta", "Ta", "Ta", "Ta", "O", "O", "Na", "Na", "O", "O", "O", "O", "O", "O", "O", "O", "Na", "Na", "O", "O", "Ta", "Ta", "Ta", "Ta", "O", "O", "Na", "Na", "O", "O", "O", "O", "O", "O", "O", "O", "Na", "Na", "O", "O", "Ta", "Ta", "Ta", "Ta", "O", "O", "Na", "Na", "O", "O", "O", "O", "O", "O", "O", "O", "Na", "Na", "O", "O", "Ta", "Ta", "Ta", "Ta", "O", "O", "Na", "Na", "O", "O", "O", "O", "Sb", "Sb", "Sb", "Sb", "Sb", "Sb", "Sb", "Sb", "Sb", "Sb", "Sb", "Sb", "Sb", "Sb", "Sb", "Sb", "Sb", "Sb", "Sb", "Sb", "Sb", "Sb", "Sb", "Sb", "Sb", "Sb", "Sb", "Sb", "Sb", "Sb", "Sb", "Sb", "Sb", "Sb", "Sb", "Sb", "Sb", "Sb", "Sb", "Sb", "Sb", "Sb", "Sb", "Sb", "Sb", "Sb", "Sb", "Sb", "Sb", "Sb", "Sb", "Sb", "Sb", "Sb", "Sb", "Sb", "Sb", "Sb", "Sb", "Sb"], "positions_angstrom": [[12.716, -8.092, 5.554], [12.716, -13.527, 5.554], [5.953, -8.476, 5.5], [5.953, -3.041, 5.5], [10.524, -8.106, 6.199], [10.524, -13.541, 6.199], [3.588, -6.007, 6.743], [3.588, -11.441, 6.743], [6.858, -8.115, 6.979], [6.858, -13.55, 6.979], [0.262, -8.108, 7.012], [0.262, -2.673, 7.012], [10.336, -10.326, 6.775], [10.336, -4.891, 6.775], [3.781, -8.226, 6.118], [3.781, -2.792, 6.118], [8.191, -6.785, 6.868], [8.191, -12.22, 6.868], [1.773, -9.252, 7.057], [1.773, -3.817, 7.057], [0.773, -6.357, 7.476], [0.773, -0.923, 7.476], [7.652, -9.653, 7.7], [7.652, -4.218, 7.7], [12.231, -5.42, 8.257], [12.231, -10.854, 8.257], [5.58, -7.69, 8.258], [5.58, -2.256, 8.258], [9.204, -10.899, 8.034], [9.204, -5.464, 8.034], [2.504, -10.9, 8.044], [2.504, -5.466, 8.044], [12.582, -8.591, 8.396], [12.582, -14.026, 8.396], [5.71, -10.842, 8.475], [5.71, -5.407, 8.475], [10.265, -6.972, 8.657], [10.265, -12.407, 8.657], [3.756, -9.712, 8.953], [3.756, -4.277, 8.953], [3.012, -6.991, 9.247], [3.012, -1.557, 9.247], [10.068, -9.651, 9.373], [10.068, -4.216, 9.373], [1.124, -8.166, 10.043], [1.124, -2.732, 10.043], [7.855, -5.895, 9.793], [7.855, -11.33, 9.793], [11.182, -8.152, 9.986], [11.182, -13.587, 9.986], [4.419, -8.152, 9.982], [4.419, -2.717, 9.982], [1.217, -10.447, 9.888], [1.217, -5.012, 9.888], [8.068, -8.221, 10.107], [8.068, -13.656, 10.107], [12.371, -6.576, 10.298], [12.371, -12.01, 10.298], [5.993, -9.293, 10.545], [5.993, -3.858, 10.545], [5.309, -6.584, 10.79], [5.304, -12.015, 10.795], [12.356, -9.317, 11.018], [12.355, -14.747, 11.022], [3.238, -5.505, 11.227], [3.228, -10.943, 11.232], [10.086, -7.728, 11.431], [10.081, -13.157, 11.424], [0.118, -10.869, 11.333], [0.119, -5.437, 11.335], [6.882, -10.87, 11.336], [6.882, -5.435, 11.334], [3.454, -8.601, 11.535], [3.44, -3.181, 11.517], [10.188, -10.876, 11.283], [10.185, -5.445, 11.283], [1.224, -6.936, 11.956], [1.204, -1.513, 11.939], [8.288, -9.709, 12.076], [8.288, -4.277, 12.065], [7.548, -6.987, 12.375], [7.536, -12.435, 12.358], [1.062, -9.695, 12.648], [1.038, -4.259, 12.666], [5.579, -8.107, 12.855], [5.571, -2.679, 12.852], [12.182, -5.867, 12.933], [12.17, -11.301, 12.944], [2.097, -8.181, 13.298], [2.079, -2.737, 13.283], [8.788, -8.186, 13.285], [8.785, -13.621, 13.269], [5.727, -10.397, 13.065], [5.704, -4.972, 13.044], [12.507, -8.141, 13.061], [12.524, -13.571, 13.064], [3.615, -6.885, 13.65], [3.593, -1.417, 13.53], [10.517, -9.082, 13.858], [10.522, -14.516, 13.829], [9.556, -6.542, 14.262], [9.518, -11.98, 14.246], [3.152, -9.464, 14.472], [3.181, -3.981, 14.443], [7.578, -5.508, 15.22], [7.548, -10.948, 15.282], [0.939, -7.647, 14.548], [0.952, -2.175, 14.55], [4.444, -10.832, 14.326], [4.458, -5.364, 14.353], [11.018, -10.833, 14.322], [11.05, -5.381, 14.315], [7.694, -8.715, 14.58], [7.702, -3.295, 14.567], [0.824, -10.814, 15.228], [0.765, -5.443, 15.189], [5.407, -5.701, 15.82], [5.333, -11.338, 15.786], [12.006, -10.84, 15.797], [12.061, -5.323, 15.778], [7.998, -17.362, 18.364], [6.636, -13.586, 18.186], [5.283, -9.652, 18.334], [3.864, -16.88, 18.436], [12.077, -17.998, 18.31], [10.686, -14.118, 18.186], [9.343, -21.169, 18.216], [16.033, -18.429, 18.333], [14.738, -14.604, 18.425], [13.517, -21.715, 18.493], [8.49, -14.97, 19.856], [7.128, -11.253, 19.795], [5.805, -18.255, 20.0], [4.46, -14.467, 19.864], [12.456, -15.605, 19.85], [11.149, -11.8, 19.811], [9.835, -18.888, 19.886], [16.584, -16.126, 19.952], [15.221, -23.231, 20.172], [13.896, -19.342, 20.046], [7.782, -19.846, 22.759], [6.436, -16.041, 22.759], [5.091, -12.237, 22.759], [3.745, -8.433, 22.759], [11.82, -20.389, 22.759], [10.474, -16.585, 22.759], [9.128, -12.78, 22.759], [15.857, -20.933, 22.759], [14.511, -17.128, 22.759], [13.165, -13.324, 22.759], [8.231, -17.491, 24.269], [6.885, -13.686, 24.269], [5.539, -9.882, 24.269], [4.194, -16.947, 24.269], [12.268, -18.034, 24.269], [10.922, -14.23, 24.269], [9.577, -21.295, 24.269], [16.306, -18.578, 24.269], [14.96, -14.773, 24.269], [13.614, -21.838, 24.269], [8.68, -15.136, 26.54], [7.334, -11.331, 26.54], [5.988, -18.396, 26.54], [4.642, -14.592, 26.54], [12.717, -15.679, 26.54], [11.371, -11.875, 26.54], [10.025, -18.94, 26.54], [16.754, -16.223, 26.54], [15.408, -23.288, 26.54], [14.063, -19.483, 26.54], [7.782, -19.846, 28.05], [6.436, -16.041, 28.05], [5.091, -12.237, 28.05], [3.745, -8.433, 28.05], [11.82, -20.389, 28.05], [10.474, -16.585, 28.05], [9.128, -12.78, 28.05], [15.857, -20.933, 28.05], [14.511, -17.128, 28.05], [13.165, -13.324, 28.05]]}, "run_times": ["search of a film's placings with PET-MAD (180 atoms): 193 s on 16 vCPUs (AMD EPYC).", "r²SCAN+rVV10 relaxation of a slab, 5 runs (60 to 180 atoms): 47 to 934 s each on 16 vCPUs (AMD EPYC, Intel Xeon).", "r²SCAN+rVV10 levels of a slab (180 atoms): 252 s on 16 vCPUs (AMD EPYC)."]}